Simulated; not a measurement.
{"formula": "YFe2GeP", "space_group": "I4mm", "property": "band gap", "method": {"name": "HSE06, without phonons or spin–orbit coupling", "program": "dft", "known_error": "In our tests HSE06 closed several narrow gaps, of up to 0.3 eV, and an optical one of 0.75 eV. A zero can also be false where the real crystal has a lower symmetry."}, "notes": ["The run keeps the crystal's symmetry, so it could miss a gap that needs orbitals or charges to order.", "The remaining notes are on the crystal's structure and ground state.", "r²SCAN puts the magnetic metals Cr, Fe and Co too low in energy beside many of their compounds, so one that has been made can seem unstable, most of all where that element is among its competing phases.", "r²SCAN can give a metal moments that are too large, or that the real one lacks, and can choose the wrong order."], "structure": {"cell": {"a": 3.864, "c": 10.463}, "sites": [["Y", "2a", 0, 0, 0], ["Fe", "4b", 0, 0.5, 0.2395], ["Ge", "2a", 0, 0, 0.3799], ["P", "2a", 0, 0, 0.6137]], "relaxed_in": "r²SCAN", "starting_structure": "a calculated one from the Open Quantum Materials Database"}, "values": {"band_gap_eV": 0.0}, "ground_state": {"method": "r²SCAN", "program": "dft", "energy_above_hull_meV_per_atom": 137, "band_gap_eV": 0.0, "magnetic_order": "ferromagnetic"}, "notes_on_the_results": {"notes": ["Neither spin has a gap at the Fermi level in HSE06."]}, "run_times": {"this_property": ["HSE06 single point with band energies (5 atoms, 243 k-points, bands at 11 k-points, spin-polarised): 43 s on 16 vCPUs (AMD EPYC).", "HSE06 single point (5 atoms, 243 k-points, spin-polarised): 25 s on 16 vCPUs (AMD EPYC).", "Together these used 18 vCPU-minutes."]}}